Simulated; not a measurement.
{"formula": "Pd5Au6Zn", "space_group": "Immm", "property": "relaxed structure and formation energy", "method": {"name": "r²SCAN", "program": "dft", "known_error": "On alloys and other crystals with few anions or none in our tests, it missed measured formation enthalpies by 0.05 eV per atom and volumes by 1.5% on average. Its competing phases and elements may have used any of our builds. Put on one zero, their energies agreed within 0.13 meV per atom in nine of ten, but about one magnetic run in fifty ended in another state."}, "notes": ["A learned potential took the relaxation's first steps, and DFT finished it. No distortion of lower symmetry was looked for, except any that an order of spins or orbitals brings, so the crystal may be unstable against one.", "The values with spin–orbit coupling rest on a further run, with no atom moved. All the others leave it out.", "The hull is built from a list of measured and predicted phases of these elements, in the same method. Most of those were relaxed by a learned potential and then loosely by DFT, which in a few left the potential's cell as it was.", "In our tests the cohesive energies of 22 transition metals missed by 0.4 eV per atom on average, and a compound carries its elements' errors in proportion.", "The states at the Fermi level are averaged over about 0.1 eV.", "A label such as Pd1 counts that element's sites, in the structure's order.", "The formation energy is relative to fcc Pd (ferromagnetic in r²SCAN, unlike the real metal; the moments lower that metal by about 10 meV per Pd atom), fcc Au and hcp Zn.", "Our list of phases has no other structure of this formula, so none was compared."], "structure": {"cell": {"a": 4.04, "b": 7.903, "c": 12.078}, "sites": [["Pd", "2a", 0, 0, 0], ["Pd", "4i", 0, 0, 0.3423], ["Pd", "4j", 0.5, 0, 0.1698], ["Au", "4h", 0, 0.2543, 0.5], ["Au", "8l", 0, 0.2491, 0.1666], ["Zn", "2d", 0.5, 0, 0.5]], "relaxed_in": "r²SCAN", "before_relaxation": {"source": "a calculated one from the Alexandria database", "space_group": "Immm", "cell": {"a": 4.084, "b": 8.148, "c": 11.945}, "sites": [["Pd", "2a", 0, 0, 0], ["Pd", "4i", 0, 0, 0.3434], ["Pd", "4j", 0.5, 0, 0.1701], ["Au", "4h", 0, 0.2558, 0.5], ["Au", "8l", 0, 0.2488, 0.1668], ["Zn", "2d", 0.5, 0, 0.5]]}}, "values": {"formation_energy_eV_per_atom": -0.176, "energy_above_hull_meV_per_atom": 29, "cohesive_energy_eV_per_atom": 3.72, "band_gap_eV": 0.0, "states_at_fermi_level_per_eV_per_atom": 0.31, "unenhanced_sommerfeld_coefficient_mJ_per_K2_per_mol_of_atoms": 0.72, "density_g_per_cm3": 15.32, "volume_Å3_per_atom": 16.07, "magnetic_order": "none", "formation_energy_with_spin_orbit_eV_per_atom": -0.186, "band_gap_with_spin_orbit_eV": 0.0, "states_at_fermi_level_with_spin_orbit_per_eV_per_atom": 0.31, "dimensions_of_bonding": 3, "is_polar": false, "nearest_neighbours_Å": {"Pd–Au": 2.77, "Pd–Zn": 2.78}, "neighbours": {"Pd1": "8 Au (4 at 2.80 and 4 at 2.82 Å) and 4 Pd at 2.88 Å [cuboctahedron]", "Pd2": "8 Au (2 at 2.77, 4 at 2.83 and 2 at 2.89 Å), 2 Zn at 2.78 Å and 2 Pd at 2.90 Å [cuboctahedron]", "Pd3": "8 Au (2 at 2.80 and 6 at 2.82 Å) and 4 Pd (2 at 2.88 and 2 at 2.90 Å) [cuboctahedron]", "Au1": "6 Pd (2 at 2.77, 2 at 2.80 and 2 at 2.82 Å), 2 Zn at 2.85 Å and 4 Au at 2.85 Å [cuboctahedron]", "Au2": "7 Pd at 2.80 to 2.89 Å, 1 Zn at 2.83 Å and 4 Au at 2.85 Å [cuboctahedron]", "Zn": "4 Pd at 2.78 Å and 8 Au (4 at 2.83 and 4 at 2.85 Å) [cuboctahedron]"}, "lowest_mixture_of_other_formulas": [{"formula": "Pd4Au7", "space_group": "P-1", "share_of_atoms": 0.611, "formation_energy_eV_per_atom": -0.107, "structure_is_by_analogy": true}, {"formula": "Pd2AuZn", "space_group": "P4/mmm", "share_of_atoms": 0.333, "formation_energy_eV_per_atom": -0.401, "structure_is_from": "Alexandria"}, {"formula": "PdAu", "space_group": "I4_1/amd", "share_of_atoms": 0.056, "formation_energy_eV_per_atom": -0.111, "structure_is_from": "our own calculations"}], "energy_above_that_mixture_meV_per_atom": 29}, "notes_on_the_results": {"notes": ["No lower state came from starting with parallel spins."]}, "run_times": {"relaxation_and_ground_state": ["The learned potential PET-MAD, first guess at the structure, which DFT may not use (12 atoms): 9 s on 4 vCPUs (Intel Xeon).", "r²SCAN single point, 5 runs (12 atoms): from 12 s (189 k-points, light settings) to 32 s (189 k-points, spin-polarised, light settings) on 4 vCPUs (Intel Xeon), summing to 1.8 min.", "r²SCAN relaxation, 2 runs (12 atoms, 6 steps): 11 s (432 k-points) and 16 s (189 k-points) on 16 vCPUs.", "r²SCAN single point with band energies (12 atoms, 288 k-points, bands at 193 k-points): 26 s on 16 vCPUs (Intel Xeon).", "r²SCAN single point with density of states (12 atoms, 128 k-points, 1,024-point k-mesh for the density of states): 7 s on 16 vCPUs (AMD EPYC).", "r²SCAN+SOC single point with density of states (12 atoms, 128 k-points, 1,024-point k-mesh for the density of states): 22 s on 16 vCPUs (AMD EPYC).", "Together these used 30 vCPU-minutes."]}}